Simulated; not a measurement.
{"formula": "In6GaBi2", "space_group": "Amm2", "property": "optical response and colour of a metal", "method": {"name": "r²SCAN+rVV10", "program": "dft", "known_error": "In our tests on 21 metals, its reflectance near 633 nm missed the measured one by 4 percentage points in the median, but by 19 to 28 in copper, TiN and AuAl₂, and in an earlier test by 38 in VN."}, "notes": ["The spectrum is that of independent particles, without local fields or spin–orbit coupling. The free electrons' damping isn't calculated, but taken as 0.1 eV. The transitions between bands are smeared by 0.1 eV, and their lifetimes, which would smooth peaks and dips, are left out.", "A reflectance is a flat surface's at normal incidence, and the colour is that of its mirror reflection in daylight. They and ε are means over polarisations. The film is free-standing and has that mean ε, and the sunlight is AM1.5G. The sphere is far smaller than the wavelength, and a value for a range is a mean over photon energy.", "The lowest plasmon is taken as the first energy at which ε₁ rises through zero with an ε₂ under 2, or under 5 if that zero is sharp. The strongest peak of energy loss can lie far higher. Over 8 eV ε₁ often grazes zero, so the plasmon can be many eV wide, and another zero could have counted. Its energy hasn't been tested against measurement."], "structure": {"cell": {"a": 4.331, "b": 15.819, "c": 7.216}, "sites": [["In", "2a", 0, 0, 0], ["In", "2b", 0.5, 0, 0.3139], ["In", "4d", 0, 0.1896, 0.4513], ["In", "4e", 0.5, 0.1119, 0.7262], ["Ga", "2a", 0, 0, 0.5869], ["Bi", "4e", 0.5, 0.1785, 0.1242]], "relaxed_in": "r²SCAN+rVV10", "starting_structure": "a calculated one from the Alexandria database"}, "values": {"unscreened_plasma_energy_of_free_electrons_eV": 5.43, "least_unscreened_plasma_energy_over_polarisations_eV": 5.24, "polarisation_of_plasmon_and_onset": "none, as they are those of the mean ε", "lowest_plasmon_eV": 11.61, "interband_onset_eV": null, "reflectance_percent": {"450 nm": 79, "550 nm": 79, "633 nm": 78, "650 nm": 78}, "permittivity_at_633_nm": {"ε1": -28, "ε2": 33}, "interband_ε2": {"0.5 eV": 155, "0.75 eV": 105, "1 eV": 76, "1.25 eV": 60, "1.5 eV": 52, "2 eV": 32, "3 eV": 11, "5 eV": 2.4}, "plasmonic_quality_−ε1/ε2_at_633_nm": 0.84, "colour_CIELAB": {"L*": 91, "a*": -1, "b*": 0, "C*": 1}, "sunlight_absorbed_by_an_opaque_piece_percent": 21, "daylight_through_a_10_nm_film_percent": 12, "width_of_hyperbolic_range_eV": 0.0, "absorption_of_a_small_sphere_in_water_um2_per_um3": {"400 to 700 nm": 7.0, "700 to 1350 nm": 2.1}, "mean_interband_ε2_from_800_to_2500_nm": 83}, "ground_state": {"method": "r²SCAN+rVV10", "program": "dft", "energy_above_hull_meV_per_atom": 67, "magnetic_order": "none"}, "notes_on_the_results": {"notes": ["The free electrons' plasma energy is 5.43 eV (5.5 along a, 5.5 along b and 5.2 along c). With the transitions between bands, the lowest plasmon lies at 11.61 eV, where the mean ε₁ rises through zero and ε₂, with the free electrons' part, is 0.34.", "The mean ε₂ of the transitions between bands is already over 1 at 0.3 eV, the lowest energy that is looked at, so no onset is given. A clear window, in which it stays under 1 just above the plasmon, is looked for only where the plasmon lies under 5 eV.", "At 633 nm, depending on the polarisation, it reflects 76% along a, 79% along b and 78% along c, a contrast of 4 points by the unrounded values.", "The absorption of a small sphere of it in water has no strong, clear peak between 0.5 and 5 eV, but rises to 91 μm² per μm³ by 5 eV. The sphere's plasmon needs ε₁ near −3.5 and a small ε₂."]}, "run_times": {"this_property": ["r²SCAN+rVV10 single point with independent-particle optics (9 atoms, 240 k-points, 60-point k-mesh for the optics, 131 bands, k·p interpolation between the k-points): 2.2 min on 4 vCPUs (Intel Xeon)."]}}